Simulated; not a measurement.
{"material": "amorphous SiO₂/largely crystalline HfO₂ with an oxide layer of 75% Ge and 25% B", "family": "dipole layers between amorphous silica and largely crystalline hafnia", "design": {"dopant": "Ge", "codopant": "B", "share": 25}, "added_cations_1e14_per_cm2": {"B": 1.81, "Ge": 5.44}, "method": "Learned potentials made this structure. NEP89 quenched the two films, and PET-MAD relaxed them, and then, with every mass set to 25 u, melted the middle of the stack at 5000 K, held it at 3200 K for 4.5 ps, cooled it to 1400 K in 9 ps and then to 100 K, and relaxed it. r²SCAN at 500 eV (PAW, Γ point, dipole correction) then relaxed it for up to 12 steps, towards 0.12 eV/Å. Atoms tagged 0 stayed where the potentials put them, and those tagged 2 moved as one body. The undoped stacks' and crystalline oxides' values were calculated beforehand in the DFT code, with the same PAW files. A threshold shift is the vacuum step of a blank, which is the same stack with a layer of HfO₂, less this stack's.", "check_against_measurements": "This method missed its check: for six elements, differences between mean shifts were 0.32 V off, where 0.25 was allowed and predicting no change gives 0.44. That supports a large change's direction, and not its size. The other quantities are unchecked. No measured shift was compared for B. No measured shift was compared for Ge.", "limits": "There is no silicon channel, gate metal or fixed charge, and the layer was put at the interface by hand. The potentials have no explicit long-range electrostatics. PET-MAD's energies favour large dipoles more than r²SCAN's do, so it probably exaggerates differences between layers. The slab's free faces can set its gap. The melt's height is fixed by an assumed volume for each oxide, which the added thickness mostly repeats.", "note": "This is one small glass. Its step scatters from glass to glass by 0.6 to 1.2 V, depending on the layer, so only the mean of many is a prediction. A state's shares are as the DFT code divides it among the atoms, and another division would give other shares.", "zero_of_the_shifts": "The blank only adds HfO₂ to HfO₂, which should shift nothing, yet its vacuum step lies 0.26 ± 0.05 V from that of the stack with no layer, for an unknown cause. So the zero of these shifts is unsure by about that much, and those from the blank were mostly more negative than the measured ones. This layer's mean shift is negative from the blank and positive from the stack with no layer, so the calculation doesn't show which way it moves a threshold.", "threshold_shift_of_all_cells_V": {"mean": -0.161, "standard_error": 0.087, "cells": 124, "mean_from_the_stack_with_no_layer": 0.099}, "r2SCAN": {"vacuum_step_hafnia_less_silica_eV": -1.587, "slab_gap_eV": 3.929, "highest_filled_state_shares": {"Si": 0.0, "O": 0.94, "Hf": 0.06, "B": 0.0, "Ge": 0.0}, "lowest_empty_state_shares": {"Si": 0.0, "O": 0.47, "Hf": 0.46, "B": 0.0, "Ge": 0.07}, "threshold_shift_V": -0.555, "largest_force_left_eV_per_angstrom": 0.069, "dopants": {"B": {"effective_coordination_number": 2.99, "oxygen_bond_angstrom": 1.36, "share_of_its_oxygens_on_Si": 0.67, "share_of_its_oxygens_on_Hf": 0.0}, "Ge": {"effective_coordination_number": 4.09, "oxygen_bond_angstrom": 1.765, "share_of_its_oxygens_on_Si": 0.23, "share_of_its_oxygens_on_Hf": 0.64}}, "Si_O_Si_bridges": 42, "oxygens_on_one_Si": 12, "O_O_bonds": 0}, "structure_from_the_learned_potentials": {"cell_angstrom": [10.5, 10.5, 29.0], "elements": "Si Si O O O Si O Si Si O O Si O O Si O O O O O O Si O O Si Si Si Si O O O Si O O O O Si O Si O O O O O Si O O O Si O O Si O Si O O Si O O O Si O Si O O O O O Si O Si O Hf O Hf O O O O O O O O O Hf Hf Hf Hf O O O O O O O Hf Hf Hf O O O O O Hf Hf O O O O Hf O Hf O O O Hf O Hf Hf O Hf O O Hf O O O O Hf Hf Hf O Hf O O O O O Hf O Hf O O O O O O O O B B O O Ge O O Ge O Ge O O Ge O O Ge Ge O", "tags": "11010011101110000100101101000010011000100000001101111100010111110011101111111111112121212122211211222122222122221212212212121221212111212111122211111111111111111111111", "positions_angstrom": [[9.44, 6.763, 11.788], [5.753, 7.553, 9.467], [6.332, 1.3, 5.154], [2.328, 5.802, 12.62], [5.314, 8.679, 8.362], [4.929, 1.329, 6.008], [5.016, 2.051, 10.572], [7.998, 4.359, 10.52], [1.188, 2.233, 14.487], [9.841, 3.925, 6.881], [6.472, 4.13, 10.944], [9.618, 2.28, 12.322], [1.173, 3.746, 11.357], [1.359, 10.039, 5.401], [8.41, 9.022, 7.348], [3.289, 8.158, 5.581], [5.456, 6.79, 6.377], [8.307, 5.855, 11.054], [3.045, 9.826, 7.594], [9.927, 9.384, 6.919], [4.529, 6.629, 9.958], [8.284, 3.799, 7.343], [2.451, 1.69, 10.203], [10.499, 2.822, 13.574], [10.483, 0.13, 6.046], [1.89, 9.831, 15.057], [7.74, 1.018, 5.928], [6.879, 6.454, 7.072], [4.402, 2.863, 6.088], [0.426, 1.409, 6.916], [0.047, 1.497, 11.22], [3.821, 6.833, 6.36], [3.861, 0.31, 5.318], [4.021, 4.153, 11.773], [5.383, 5.293, 19.403], [8.003, 7.577, 6.743], [0.567, 2.962, 7.308], [3.082, 6.84, 7.839], [1.056, 2.462, 10.375], [7.867, 2.301, 6.915], [8.279, 9.181, 8.94], [9.19, 0.723, 5.175], [6.716, 6.516, 8.691], [3.444, 5.372, 5.734], [4.472, 10.071, 8.367], [1.948, 3.514, 6.733], [4.116, 9.696, 18.494], [4.165, 10.242, 9.915], [2.856, 9.693, 5.964], [9.692, 6.733, 13.395], [8.904, 3.433, 11.469], [3.503, 5.824, 9.002], [6.551, 8.242, 10.674], [3.842, 5.314, 12.886], [8.104, 3.951, 8.935], [0.556, 2.949, 8.926], [3.469, 4.04, 6.683], [1.001, 0.644, 14.715], [7.447, 10.14, 6.71], [0.965, 8.544, 15.256], [5.348, 3.238, 11.588], [3.682, 0.552, 12.294], [1.523, 5.307, 11.279], [0.301, 6.292, 11.097], [3.98, 4.497, 8.188], [5.157, 0.792, 7.542], [2.265, 5.44, 9.881], [7.827, 10.43, 11.333], [3.792, 1.03, 10.772], [7.414, 4.981, 6.647], [7.969, 9.032, 10.528], [9.155, 8.26, 11.282], [7.275, 6.082, 19.869], [2.784, 10.038, 16.407], [7.139, 1.2, 19.692], [8.997, 5.59, 15.946], [9.04, 2.537, 20.186], [5.052, 9.238, 12.941], [8.839, 10.414, 19.454], [0.517, 7.539, 18.062], [1.994, 0.027, 19.692], [2.252, 7.902, 20.093], [2.295, 9.532, 23.837], [5.958, 5.526, 16.497], [2.293, 2.848, 22.312], [4.044, 5.97, 16.267], [5.793, 8.097, 22.317], [9.299, 8.698, 18.318], [4.044, 6.693, 21.831], [5.647, 2.727, 20.179], [9.295, 9.528, 23.842], [7.543, 9.215, 22.024], [2.293, 1.472, 23.784], [1.512, 5.789, 15.771], [10.441, 2.388, 18.229], [4.045, 0.182, 23.409], [2.161, 9.088, 18.168], [10.337, 6.94, 15.23], [2.294, 6.722, 23.787], [0.544, 9.215, 22.021], [0.546, 6.694, 21.83], [7.881, 4.284, 18.199], [0.543, 3.965, 22.019], [5.794, 2.848, 22.312], [7.545, 0.181, 23.41], [2.291, 4.28, 23.838], [7.542, 6.695, 21.831], [3.185, 4.314, 17.308], [4.043, 1.444, 21.828], [7.544, 5.432, 23.41], [0.546, 1.443, 21.826], [9.294, 2.848, 22.311], [9.43, 7.806, 20.123], [5.795, 4.276, 23.841], [5.772, 0.029, 20.316], [4.043, 5.432, 23.412], [7.545, 1.444, 21.827], [5.001, 0.414, 16.949], [0.544, 5.431, 23.409], [9.294, 6.718, 23.784], [0.13, 0.948, 19.54], [4.044, 3.966, 22.024], [0.307, 10.033, 17.987], [9.294, 8.098, 22.316], [2.575, 2.629, 20.219], [4.047, 9.218, 22.02], [9.294, 1.468, 23.78], [2.642, 5.372, 19.761], [2.295, 8.098, 22.314], [3.917, 0.728, 19.896], [0.545, 0.182, 23.408], [5.924, 7.623, 20.201], [4.072, 6.899, 19.683], [0.434, 4.819, 18.182], [5.793, 9.526, 23.846], [4.091, 1.864, 18.258], [9.294, 4.278, 23.839], [3.506, 7.216, 17.742], [3.946, 3.687, 19.255], [4.684, 1.814, 15.568], [0.704, 6.345, 19.719], [5.795, 1.466, 23.779], [7.544, 3.966, 22.022], [5.791, 6.717, 23.787], [7.78, 6.977, 18.13], [2.608, 2.516, 13.746], [1.138, 2.947, 15.933], [8.014, 9.641, 13.602], [6.657, 1.038, 17.809], [3.872, 9.924, 13.026], [8.09, 0.126, 12.674], [5.58, 2.668, 13.104], [9.387, 5.225, 20.018], [7.63, 5.588, 16.956], [6.162, 9.643, 15.899], [5.01, 6.381, 12.625], [4.256, 2.778, 14.258], [8.523, 1.353, 13.047], [5.271, 7.692, 13.738], [6.848, 7.435, 14.426], [4.064, 4.616, 14.408], [9.509, 3.772, 18.903], [2.875, 9.515, 13.823], [4.035, 7.342, 14.91], [1.464, 4.375, 16.815], [7.515, 8.926, 15.111], [8.88, 8.439, 16.136]]}, "structure_after_r2SCAN": {"cell_angstrom": [10.5, 10.5, 29.0], "elements": "Si Si O O O Si O Si Si O O Si O O Si O O O O O O Si O O Si Si Si Si O O O Si O O O O Si O Si O O O O O Si O O O Si O O Si O Si O O Si O O O Si O Si O O O O O Si O Si O Hf O Hf O O O O O O O O O Hf Hf Hf Hf O O O O O O O Hf Hf Hf O O O O O Hf Hf O O O O Hf O Hf O O O Hf O Hf Hf O Hf O O Hf O O O O Hf Hf Hf O Hf O O O O O Hf O Hf O O O O O O O O B B O O Ge O O Ge O Ge O O Ge O O Ge Ge O", "tags": "11010011101110000100101101000010011000100000001101111100010111110011101111111111112121212122211211222122222122221212212212121221212111212111122211111111111111111111111", "positions_angstrom": [[9.312, 6.742, 11.78], [5.737, 7.543, 9.465], [6.332, 1.3, 5.154], [2.199, 5.839, 12.595], [5.314, 8.679, 8.362], [4.929, 1.329, 6.008], [4.92, 2.034, 10.685], [7.903, 4.367, 10.504], [0.948, 2.272, 14.523], [9.841, 3.925, 6.881], [6.394, 4.077, 10.961], [9.511, 2.309, 12.301], [1.171, 3.736, 11.343], [1.359, 10.039, 5.401], [8.41, 9.022, 7.348], [3.289, 8.158, 5.581], [5.456, 6.79, 6.377], [8.162, 5.876, 11.029], [3.045, 9.826, 7.594], [9.927, 9.384, 6.919], [4.523, 6.606, 9.96], [8.284, 3.799, 7.343], [2.382, 1.648, 10.166], [10.336, 2.91, 13.554], [10.483, 0.13, 6.046], [1.558, 9.847, 15.062], [7.74, 1.018, 5.928], [6.879, 6.454, 7.072], [4.402, 2.863, 6.088], [0.426, 1.409, 6.916], [-0.03, 1.52, 11.229], [3.821, 6.833, 6.36], [3.861, 0.31, 5.318], [3.936, 4.196, 11.8], [4.967, 5.17, 19.483], [8.003, 7.577, 6.743], [0.567, 2.962, 7.308], [3.082, 6.84, 7.839], [1.01, 2.45, 10.378], [7.867, 2.301, 6.915], [8.279, 9.181, 8.94], [9.19, 0.723, 5.175], [6.716, 6.516, 8.691], [3.444, 5.372, 5.734], [4.472, 10.071, 8.367], [1.948, 3.514, 6.733], [3.747, 9.664, 18.524], [4.153, 10.247, 9.918], [2.856, 9.693, 5.964], [9.485, 6.689, 13.392], [8.844, 3.474, 11.443], [3.48, 5.821, 9.006], [6.514, 8.25, 10.672], [3.694, 5.342, 12.914], [8.104, 3.951, 8.935], [0.556, 2.949, 8.926], [3.469, 4.04, 6.683], [0.713, 0.687, 14.718], [7.447, 10.14, 6.71], [0.594, 8.579, 15.198], [5.246, 3.252, 11.661], [3.455, 0.55, 12.306], [1.436, 5.312, 11.248], [0.157, 6.225, 11.092], [3.98, 4.497, 8.188], [5.157, 0.792, 7.542], [2.205, 5.504, 9.867], [7.76, 10.432, 11.328], [3.7, 1.001, 10.791], [7.414, 4.981, 6.647], [7.929, 9.039, 10.524], [9.098, 8.262, 11.302], [6.854, 5.999, 19.92], [2.396, 10.005, 16.454], [6.751, 1.07, 19.778], [8.613, 5.651, 15.961], [8.606, 2.45, 20.238], [4.783, 9.242, 12.993], [8.468, 10.338, 19.534], [0.13, 7.497, 18.114], [1.633, -0.053, 19.774], [1.838, 7.806, 20.171], [1.856, 9.395, 23.911], [5.589, 5.514, 16.576], [1.853, 2.711, 22.386], [3.692, 5.972, 16.32], [5.353, 7.96, 22.391], [8.927, 8.648, 18.384], [3.604, 6.557, 21.905], [5.167, 2.548, 20.244], [8.855, 9.391, 23.916], [7.103, 9.079, 22.099], [1.853, 1.335, 23.858], [1.159, 5.808, 15.805], [10.099, 2.351, 18.33], [3.606, 0.046, 23.483], [1.796, 9.05, 18.232], [9.998, 6.957, 15.255], [1.854, 6.586, 23.861], [0.104, 9.078, 22.096], [0.107, 6.558, 21.904], [7.514, 4.228, 18.199], [0.104, 3.829, 22.093], [5.354, 2.712, 22.386], [7.105, 0.044, 23.484], [1.851, 4.144, 23.912], [7.102, 6.559, 21.905], [2.799, 4.314, 17.352], [3.603, 1.308, 21.902], [7.104, 5.295, 23.484], [0.106, 1.307, 21.9], [8.854, 2.711, 22.385], [9.026, 7.705, 20.185], [5.355, 4.14, 23.915], [5.386, -0.105, 20.393], [3.603, 5.295, 23.486], [7.105, 1.307, 21.901], [4.607, 0.4, 16.981], [0.105, 5.294, 23.483], [8.854, 6.582, 23.858], [-0.226, 0.881, 19.611], [3.604, 3.829, 22.098], [-0.062, 9.992, 18.07], [8.854, 7.961, 22.39], [2.151, 2.532, 20.286], [3.607, 9.081, 22.094], [8.854, 1.331, 23.854], [2.2, 5.277, 19.808], [1.855, 7.962, 22.388], [3.566, 0.669, 19.943], [0.105, 0.046, 23.482], [5.495, 7.503, 20.271], [3.637, 6.781, 19.76], [0.0, 4.804, 18.192], [5.353, 9.389, 23.92], [3.643, 1.816, 18.278], [8.855, 4.142, 23.913], [3.128, 7.174, 17.821], [3.502, 3.601, 19.297], [4.412, 1.861, 15.641], [0.266, 6.28, 19.771], [5.355, 1.329, 23.853], [7.105, 3.829, 22.096], [5.351, 6.58, 23.861], [7.397, 6.926, 18.201], [2.393, 2.537, 13.832], [0.778, 2.962, 15.974], [7.799, 9.703, 13.632], [6.232, 0.975, 17.908], [3.609, 9.935, 13.067], [7.961, 0.157, 12.676], [5.405, 2.714, 13.2], [8.97, 5.125, 20.092], [7.27, 5.568, 16.998], [5.832, 9.728, 15.859], [4.846, 6.428, 12.717], [4.041, 2.818, 14.31], [8.407, 1.387, 13.024], [5.016, 7.737, 13.849], [6.606, 7.512, 14.514], [3.83, 4.65, 14.444], [9.103, 3.7, 18.959], [2.603, 9.559, 13.873], [3.773, 7.388, 15.013], [1.085, 4.394, 16.857], [7.239, 9.037, 15.144], [8.55, 8.498, 16.215]]}, "run_times": ["melt and quench of 2 cells with the learned potential PET-MAD, 64 runs (167 atoms): 2,628 to 5,734 s each on 4 vCPUs (AMD EPYC, Intel Xeon).", "r²SCAN relaxation, 127 runs (167 atoms): 89 to 947 s each on 16 vCPUs (AMD EPYC, Intel Xeon).", "HSE06 single point, 4 runs (167 atoms): 550 to 1,149 s each on 16 vCPUs (AMD EPYC, Intel Xeon)."]}